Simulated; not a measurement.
{"material": "amorphous Ge₄₄Te₅₆", "family": "selector and phase-change alloys", "design": {"base": "Te", "second": "Ge", "second_percent": 44, "third": null, "third_percent": 0, "fourth": null, "fourth_percent": 0}, "nominal_atomic_percent": {"Ge": 44.0, "Te": 56.0}, "method": "A learned potential (a NEP) cooled 6 melts of about 100 atoms (starting temperature 1200 K) at 0.7 to 2.1 K/ps, under 0.3 GPa, and another, PET-MAD, annealed them. r²SCAN+rVV10 then relaxed each glass's atoms and volume at 0 K. The melts were cooled under a load, which was chosen to bring six trial glasses near their measured densities. So fast a quench leaves more disorder than a real glass has, and the composition may really crystallise or unmix. The cells were relaxed in r²SCAN+rVV10 at one k-point, without spin, first by VASP and then more tightly by our DFT code, which moved a cell's atoms by up to 0.97 Å. The density, the neighbours, the spectrum and HSE06's levels are our DFT code's, of the cells as it left them. The moduli, the formation energy and any dielectric constant are VASP's, of the cells as VASP had left them. A cell counts as relaxed if no force is over 0.15 eV/Å. A learned potential proposes how the ions follow a strain or a field, and directions in which it slides are pinned. That can leave one cell's modulus a fifth too high. The moduli are Voigt's averages, an upper bound. Neighbours are counted within 0.4 Å of the sum of their covalent radii but not across four-membered rings, and their means are over the atoms. The mean bond length averages each kind of bond's median. The formation energy is from the elements' crystals and molecules, whose runs had their own cutoff and k-meshes, with no correction. The electrons' responses are plain r²SCAN's. The spectrum is our DFT code's, of independent electrons on a 2×2×2 mesh, with the empty bands raised by HSE06's shift. Tauc's line is fitted where α is 100,000 to 400,000 per cm. The index is at 1550 nm, from that spectrum alone. The index leaves out the defects' absorption, below the Tauc gap or under 0.25 eV in r²SCAN. A nearly gapless cell's index can be a fifth from the others'. The gap between a cell's HSE06 levels is left out where its gap at Γ in r²SCAN+rVV10 is under 0.25 eV, as such a cell may have a lower state with spin. In plain r²SCAN the mean gap of the cells whose HSE06 gaps are given is 0.42 eV at Γ, but 0.25 eV on the spectrum's mesh, so a gap at Γ can overstate a cell's band gap.", "check_against_measurements": {"summary": "Against measurements on chalcogenide films and glasses, this method's mean error, and its root-mean-square error in a change, were: density 3% low and 4% (32 cases, and 1 with no value); Young's modulus 14% low and 20% (32 cases); index 7% high and 11% (18 cases); dielectric constant κ 4% high and 24% (8 cases, and 2 with no value); Tauc gap 22% low and 29% (27 cases). Over amorphous materials of all sorts, they were 1% high and 2% for 50 bond lengths, and 1% high and 13% for 53 coordination numbers. Between like materials the Tauc gap did no better than predicting no change. There were too few cases to judge dielectric constant κ. No formation energy or thermal conductivity was compared. The check didn't have our DFT code's relaxation, spectra and levels, so the errors with those are untested.", "properties": {"density": {"bar": "met", "least_change_taken_as_resolved": "10%"}, "Young's modulus": {"bar": "missed, with an error in a change of 20%, against a bar of 13% and 44% for predicting no change", "least_change_taken_as_resolved": "22%"}, "refractive index": {"bar": "missed, with an error in a change of 11%, against a bar of 3.5% and 22% for predicting no change", "least_change_taken_as_resolved": "13%"}, "mean bond length": {"bar": "missed, with an error in a change of 2.7% among films, against a bar of 2% and 22% for predicting no change", "least_change_taken_as_resolved": "4%"}, "mean coordination number": {"bar": "missed, with an error in a change of 13% (15% among films), against a bar of 10% and 69% for predicting no change", "least_change_taken_as_resolved": "17%"}}, "failed": {"Tauc gap, between like materials": "an error in a change of 29%, against a bar of 9% and 24% for predicting no change"}}, "density_g_per_cm3": {"mean": 5.472, "standard_error": 0.061, "cells": 6}, "youngs_modulus_gpa": null, "refractive_index": null, "tauc_gap_ev": {"mean": 0.429, "standard_error": 0.049, "cells": 6}, "mean_coordination": {"mean": 2.923, "standard_error": 0.018, "cells": 6}, "mean_bond_length_angstrom": {"mean": 2.698, "standard_error": 0.018, "cells": 6}, "formation_energy_ev_per_atom": {"mean": 0.059, "standard_error": 0.004, "cells": 6}, "reuss_lower_bound_on_youngs_modulus_gpa": null, "neighbours": {"Ge": {"Ge": {"number": 0.606, "median_distance_angstrom": 2.536}, "Te": {"number": 2.928, "median_distance_angstrom": 2.71}}, "Te": {"Ge": {"number": 2.301, "median_distance_angstrom": 2.71}, "Te": {"number": 0.143, "median_distance_angstrom": 2.865}}}, "spectrum": {"note": "Near and below the gap it includes the defect states that so fast a quench leaves. There one cell's transition can dominate, and so coarse a mesh can exaggerate it. Points that those lowest transitions dominate are left out.", "photon_energy_ev": [0.9, 1.4, 1.9, 2.4, 2.9, 3.4], "epsilon_2": [7.655, 12.312, 14.357, 15.472, 16.338, 15.914]}, "each_cells_hse06_gap_between_levels_at_gamma_ev": [0.604, 0.804, null, 0.513, 0.645, null], "hse06_shift_of_the_spectrum_ev": 0.262, "each_cells_refractive_index": [null, 4.409, 4.527, null, 4.4, 4.968], "notes_on_the_results": {"why_null": "Values of refractive_index and each_cells_refractive_index that aren't known to be sound are left out. Values of youngs_modulus_gpa and reuss_lower_bound_on_youngs_modulus_gpa that aren't known to be sound are left out.", "remarks": ["4 of the 6 melts showed Bragg peaks at first, and ended amorphous only when cooled again, faster.", "Cell 1 gave no response to a field. As VASP had left it, its gap in r²SCAN is under 0.25 eV on the spectrum's finer mesh, which is too narrow for a finite field, and its response is left out.", "Cell 2 gave no response to a field. As VASP had left it, its gap in r²SCAN is under 0.25 eV, which is too narrow for a finite field.", "Cell 3 gave no response to a field. As VASP had left it, its gap in r²SCAN is under 0.25 eV, which is too narrow for a finite field.", "Cell 4 gave no response to a field. As VASP had left it, its gap in r²SCAN is under 0.25 eV on the spectrum's finer mesh, which is too narrow for a finite field, and its response is left out.", "HSE06's highest filled and lowest empty levels at Γ may be a defect's.", "HSE06's shift is how much further apart it puts the six levels on each side of the gap, on average, than r²SCAN does.", "Tauc's line is fitted to the cells' mean r²SCAN spectrum of independent electrons, raised by HSE06's shift, where α is 100,000 to 400,000 cm⁻¹.", "The cells that have a spectrum have a mean density of 5.472 g/cm³."]}, "run_times": ["melt and quench on a learned NEP in LAMMPS, and an anneal on PET-MAD-S 1.6, 6 runs (100 atoms): 686 to 1,038 s each on 4 vCPUs (Intel Xeon).", "r²SCAN+rVV10 relaxation in our DFT code, 6 runs (100 atoms): 76 to 229 s each on 8 vCPUs (AMD EPYC).", "r²SCAN optical spectrum and HSE06 levels in our DFT code, 6 runs (100 atoms): 137 to 371 s each on 16 vCPUs (AMD EPYC, Intel Xeon)."]}